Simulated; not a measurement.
{"formula": "Na3Rh3PuS8", "space_group": "R-3m", "property": "magnetic ground state among collinear orders", "method": {"name": "r²SCAN", "program": "dft", "known_error": "On compounds of Ce, Yb and the actinides in our tests, it told rightly whether a magnet has a net moment or is an antiferromagnet in 29 of 41, and gave moments to 30 of 43 that have no magnetic order."}, "notes": ["The moments are spins alone, and a site's is that within a sphere whose radius is about 0.4 of its atom's shortest bond.", "A label such as S2 counts that element's sites, in the structure's order.", "The values with spin–orbit coupling rest on a further run, with no atom moved and the spins started along c. All the others leave it out. A small change in an actinide's spin doesn't show that the coupling matters little.", "A partly filled 5f shell has several states in r²SCAN, and a calculation can end in one that is up to 0.1 eV per atom above the lowest, with another gap and another ranking of the magnetic orders.", "The moments on plutonium are the spins alone, without the orbital moment, which opposes the spin and is usually as large or larger. The real moments on plutonium, and their order, may be quite different, or they may vanish. With five 5f electrons plutonium's real moment is about 1 μB at most, and with six it is zero, so a larger spin here doesn't mean a larger real moment.", "r²SCAN puts the filled 5f levels of plutonium too high and the empty ones too low, so the real gap may be much wider than r²SCAN's."], "caution": "Some of these results are doubtful; see the notes after them.", "structure": {"cell": {"a": 7.136, "c": 19.771}, "sites": [["Na", "9d", 0.5, 0, 0.5], ["Rh", "9e", 0.5, 0, 0], ["Pu", "3a", 0, 0, 0], ["S", "6c", 0, 0, 0.2719], ["S", "18h", 0.1511, 0.8489, 0.5952]], "relaxed_in": "r²SCAN", "starting_structure": "a calculated one from the Alexandria database"}, "values": {"magnetic_order": "antiferromagnetic", "kind_of_order_is_decided_in_this_method": true, "net_moment_μB_per_formula_unit": 0.0, "site_moments_μB": {"Pu": [4.02, -4.02], "S2": [0.06, -0.06]}, "with_spin_orbit": {"sizes_of_spin_moments_μB": {"Pu": 3.79}}, "without_it_on_the_same_k_points": {"sizes_of_spin_moments_μB": {"Pu": 4.02}}, "list_of_orders": [{"order": "the ground state's order (spins opposed in 2/3 of the Pu–Pu pairs at 7.14 Å and 2/3 at 7.77 Å)", "energy_meV_per_magnetic_atom": -8.0}, {"order": "spins opposed in 2/3 of the Pu–Pu pairs at 7.14 Å and 1/3 at 7.77 Å", "energy_meV_per_magnetic_atom": -7.9}, {"order": "parallel spins", "energy_meV_per_magnetic_atom": 0}, {"order": "spins opposed in none of the Pu–Pu pairs at 7.14 Å and all at 7.77 Å", "energy_meV_per_magnetic_atom": 0.3}]}, "ground_state": {"method": "r²SCAN", "program": "dft", "energy_above_hull_meV_per_atom": 56}, "notes_on_the_results": {"notes": ["By their coarse meshes of k-points, the list's energies can be several meV off.", "Spins are opposed in 2/3 of the Pu–Pu pairs at 7.14 Å and in 2/3 at 7.77 Å. The spins form alternating (012) layers, 5.2 Å apart. With its spins parallel, the net moment is 4.00 μB per formula unit, which counts the spin outside the spheres too.", "This is the lowest state found from four collinear starts. The list's distances and energies, per Pu, are from rougher runs with fewer k-points, on the structure relaxed from parallel spins. With the full k-points, and relaxed only where that promised a gain, this state lies 7.9 meV per Pu below parallel spins. Relaxing this order promised next to no gain, so its structure is the one to which the parallel start relaxed.", "The ground state's band edges weren't searched for again with spin–orbit coupling, so its gap with that may be too wide."]}}